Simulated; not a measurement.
{"formula": "CuZnGaSe3", "space_group": "Cm", "property": "point defect", "of": {"defect": "Mg on Ga's site"}, "method": {"name": "r²SCAN supercell at one k-point, searched from several starting structures in PBEsol, corrected for its size, and set against HSE06's band edges", "program": "VASP 6.6.1, with our DFT code for the band edges and the permittivity, and pydefect 0.10.1 for the correction", "known_error": "Twenty-four acceptors' levels were 0.26 eV from measured ones on average, and mostly too deep; formation energies were 0.5 eV off for Schottky and Frenkel pairs, nearly all in halides, and a like calculation of neutral oxygen vacancies was 0.8 eV off."}, "notes": ["Charges from +1 to −1 were calculated, in a supercell of 48 atoms whose images lie 9.7 Å apart. There, at one mean-value k-point, away from Γ, VASP relaxed eight defect structures with PBEsol, and then, with r²SCAN, the best at each charge that the defect held. A relaxation stops, often at its first step in the second functional, once it is predicted to gain under 4 meV more in the first or 8 meV in the second, and that gain is counted. One that runs out of steps may have up to 50 meV left. The size correction (after Kumagai and Oba) uses a static permittivity of 10.3 to 10.9 by axis, from our DFT code's perturbation theory with r²SCAN. That functional gives this crystal a direct gap of only 0.43 eV, so the permittivity is a rough one, from a coarse k-mesh that avoids the points of high symmetry.", "The remaining notes are on the crystal's structure and ground state.", "r²SCAN puts Cu's and Ag's filled d levels too high, so such a compound's gap is typically 0.6 to 1.1 eV too narrow, and can close."], "caution": "Some of these results are doubtful; see the notes after them.", "values": {"host_band_gap_eV": 1.19, "stable_charges": [0, -1], "transition_levels": [{"charges": "0/-1", "above_valence_band_eV": 0.32, "below_conduction_band_eV": 0.88}], "formation_energy_with_fermi_level_at_valence_band_top_eV": {"0": 0.36, "-1": 0.68}, "formation_energy_with_fermi_level_in_mid_gap_eV": 0.08, "growth_for_these_energies": {"favours_the_defect": "most", "chemical_potentials_from_elements_at_0_K_eV": {"Mg": -2.47, "Ga": -1.34}, "in_equilibrium_with": ["the phases into which the crystal would decompose, in its place", "solid CuGaSe₂ from the Materials Project", "solid MgSe from the Materials Project", "solid Cu₂GaSe₃ from OQMD"]}, "unpaired_electrons": {"0": 1, "-1": 0}}, "structure": {"cell": {"a": 13.153, "b": 3.971, "c": 5.63, "beta": 115.33}, "sites": [["Cu", "2a", 0, 0, 0], ["Zn", "2a", 0.3358, 0, 0.3422], ["Ga", "2a", 0.6635, 0, 0.6838], ["Se", "2a", 0.1636, 0, 0.4212], ["Se", "2a", 0.4996, 0, 0.763], ["Se", "2a", 0.8347, 0, 0.0857]], "relaxed_in": "r²SCAN", "starting_structure": "a calculated one from the Materials Project"}, "ground_state": {"method": "r²SCAN", "program": "our DFT code", "energy_above_hull_meV_per_atom": 15, "magnetic_order": "none"}, "notes_on_the_results": {"notes": ["Aligned by the mean electrostatic potential, HSE06's valence-band top lies 0.56 eV below r²SCAN's, and its conduction-band bottom 0.20 eV above r²SCAN's, whose gap is 0.43 eV with the supercell's settings. Unless it is said below, a deep level stays put while those edges move, so its depth changes by that edge's shift.", "At a charge of −1, it has 4 Se at 2.47 to 2.56 Å, where Ga had 4 Se at 2.38 to 2.48 Å. At a charge of 0, with one unpaired electron and 57% of the atoms' spin on five Cu and one Se, it has 4 Se at 2.49 to 2.56 Å, where Ga had 4 Se at 2.38 to 2.48 Å.", "These energies put the crystal 15 meV per atom above its competing phases of other formulas, which is within the functional's error, so it is taken as level with them, which narrows the chemical potentials' range or fixes them.", "The following capture's numbers are only for information, and aren't settled, since its level may in truth be shallow. At a charge of 0 the defect can capture an electron from the conduction-band bottom, which frees 0.88 eV. The atoms then move, by 0.7 amu^½ Å in mass-weighted distance, and give 0.06 eV to phonons, so the emission peaks at 0.82 eV. Of that relaxation, 0.04 eV is the correction for the cell's size, mostly for the ions' polarisation beyond it. The motion and its forces are only those within the cell. They relax too little within the cell for the phonons' energy to be told from noise, but by a classical estimate the band is 0.13 eV wide at half its height at 300 K. As it came, that energy is 22 meV, for a Huang–Rhys factor of 2.5, which is only for information. The two states' parabolas cross 3.0 eV up, which is the classical barrier to capture without light. Any error in HSE06's gap passes into these energies.", "With the Fermi level less than 0.51 eV below the conduction-band bottom its energy is below zero, so it would form until it had pushed the Fermi level back.", "The level (0/−1) lies inside r²SCAN's own valence band, and would leave the gap if it moved with that edge to HSE06's. The depth of the level (0/−1) is nearly all the valence-band top's move to HSE06's and the size correction, so it may in truth be shallow. Only the nearest neighbours are listed, so longer bonds may be left out."]}, "run_times": {"this_property": ["Our DFT code, r²SCAN single point (6 atoms, 64 k-points): 9 s on 4 vCPUs (AMD EPYC).", "Our DFT code, HSE06 single point with band energies (6 atoms, 135 k-points, bands at 3 k-points): 2.0 min on 16 vCPUs (AMD EPYC).", "Our DFT code, r²SCAN single point with band energies (6 atoms, 135 k-points, bands at 4 k-points): 13 s on 4 vCPUs (AMD EPYC).", "Our DFT code, r²SCAN DFPT permittivity and Born charges with their ground state (6 atoms, 72 k-points): 1.7 min on 16 vCPUs (AMD EPYC).", "Our DFT code, r²SCAN DFPT Γ-point phonons with their ground state (6 atoms, 72 k-points): 6.8 min on 16 vCPUs (AMD EPYC).", "pydefect, finite-size charge corrections, 15 runs: 2 to 3 s each on 4 vCPUs, summing to 34 s.", "Its runs, timed or not, include those on the perfect crystal, and any on an element, but not those behind its hull of competing phases."]}}